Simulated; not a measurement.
{"property": "hyperfine couplings of a paramagnetic defect, as ESR and ENDOR would see them", "host": "wurtzite ZnO", "formula": "ZnO", "defect": "F on a site of O next to a vacancy of Zn", "symbol": "F_O–v_Zn", "charge": 1, "spin_S": "1", "method": "Every coupling is calculated by DFT, and not measured, in the plane-wave PAW program VASP 6.6.1 (a patched build), with the tensors as in Szász, Hornos, Marsman and Gali (Phys. Rev. B 88, 075202). Each is under its method's name: the screened hybrid HSE06; DD-PBE0, an unscreened hybrid with a share of 1/ε∞ = 0.229 of exact exchange (with ε∞ from r²SCAN in our DFT code); the meta-GGA r²SCAN; or the GGA PBEsol. With less exact exchange a trapped carrier tends to spread further. The cell has 140 sites, on r²SCAN's lattice from our DFT code, with the Γ point alone, a cutoff of 400 eV and the PAW files F, O and Zn_GW. The starting structure and the spin came from an earlier search over sites, shapes and spins, in r²SCAN and HSE06 in our DFT code. HSE06 relaxed it at that spin, aiming at forces under 0.05 eV/Å. Each method was then made self-consistent at that one structure and spin, from HSE06's orbitals. To show the one k-point's error, which is probably smaller in the hybrids, PBEsol was also run on a 2×2×2 Monkhorst–Pack mesh. The contact term includes VASP's perturbative term for the core's polarisation at F and O, which VASP finds with a GGA's potential in every method. It leaves out the frozen core's polarisation at Zn. No zero-field splitting is given, since this method can't give one for spins on heavier atoms or on separate anions. The calculation is scalar-relativistic, with no spin–orbit coupling, and so has no g shift and no orbital term. It has no vibrations either. Nuclear spins, moments and abundances are from EasySpin's table, after Stone (IAEA INDC(NDS)-0658 and 0650). For Zn the quadrupole moment is from Stone's later table (INDC(NDS)-0833).", "lab_check": "For nuclei other than transition-metal guests' own, the method passed its check against 73 measured couplings of 45 centres: HSE06's median error in a coupling's size was 7%, with 65 within 30%. DD-PBE0's was 7%, r²SCAN's 10% and PBEsol's 19%. HSE06's median error in 16 measured quadrupole couplings' sizes was 8%, and 58 of 71 centres had the point group of their source's model. Signs weren't checked, and many of the measured values were read from abstracts or from others' tables. Another 8 measured centres have no finished calculation.", "known_error": "In tests in HSE06 on a few centres, the largest coupling of the atom with the most spin changed by up to 7% in a cell twice as large (5 centres, in SiC, AlN, Si₃N₄ and HfO₂), by up to 3% with a higher cutoff and finer grids (9 centres), and by under 1% when relaxed further (10). In the first two of those tests, weaker couplings changed by up to 11% and 6%. All of those were at the Γ point. For five more centres in smaller cells of InGaZnO₄, In₂O₃ and ZnO, three of them at a mean-value point, the higher cutoff and finer grids changed none by over 4%. In narrower gaps the spin reaches further, and the errors are larger: for Se⁺ in Si, in PBEsol, 512 sites on a mesh changed the nearest Si's coupling by about 20%, and a weaker one by over a factor of two. Each PAW file was tested on a few small radicals or free ions, against all-electron X2C in PySCF in the same functional, with the coupling's operator by our own code. Each isotope below has VASP's error in a for the worst test with s-like spin, and for the worst with pure p or d spin, whose a comes from polarisation alone, where there was such a test. Those errors are percentages of the all-electron HSE06 value, and a positive one lies on the side away from zero. With p or d spin, much of r²SCAN's and PBEsol's difference from HSE06 in a is this error in the core's treatment, so b and the atoms' spins compare the functionals more fairly. The field gradients weren't tested in that way. Quadrupole couplings of B, Zn, Ga, Ge and In may be somewhat off. Searching 61 defects again, with three times the random moves, found a lower state at 7 of their 183 stable charges (4%).", "definitions": "Couplings are for H = S·A·I, with the state's whole spin S, and include the sign of the isotope's magnetic moment. The isotropic part a is the contact term. The axial part b is half of the dipolar principal value of largest size, so an axial tensor has a + 2b along its axis and a − b across it. At g = 2, 28.0 MHz splits a line by 1 mT. Vzz is the electric field gradient's principal value of largest size, and η is |Vxx − Vyy|/|Vzz|. In the methods other than HSE06, b and Vzz are from the principal values whose axes lie nearest to HSE06's. An atom's spin is the net spin, in electrons, of all the space that is nearer to it than to any other atom, so a vacancy's is shared among its neighbours. The parts by angular momentum are those within its PAW sphere, which misses much of a diffuse orbital and can take in some of a neighbour's. Places are in Å from the defect's middle. They and the axes are in the Cartesian frame of the primitive cell below. A small v is a vacancy.", "notes": ["In PBEsol on the mesh a level is partly filled, or a filled one lies above an empty one, so there the state isn't a gapped ground state at this spin."], "structure_in_HSE06": {"in_words": "One F lies on a 4-fold site of O, with 3 Zn at 2.05 to 2.06 Å. A 4-fold site of Zn is empty, 2.19 Å from the F.", "atoms_as_element_x_y_z_spin": ["F -0.89 0.52 -0.36 0.00", "O 0.91 -0.53 2.37 0.06", "Zn -2.46 -0.58 0.41 0.00", "Zn -0.73 2.41 0.41 0.00", "Zn -0.74 0.43 -2.41 0.00", "O 2.72 0.53 -0.35 0.85", "O 0.90 -2.63 -0.36 0.85"]}, "spin_on_all_atoms_by_element": {"HSE06": {"F": 0.0, "O": 1.96, "Zn": 0.04}, "DD-PBE0": {"F": 0.0, "O": 1.95, "Zn": 0.05}, "r²SCAN": {"F": 0.0, "O": 1.82, "Zn": 0.18}, "PBEsol": {"F": 0.0, "O": 1.72, "Zn": 0.28}, "PBEsol on the mesh": {"F": 0.0, "O": 1.73, "Zn": 0.27}}, "isotopes": {"¹⁹F": {"I": "1/2", "γ/2π_MHz/T": 40.078, "natural_abundance_percent": 100.0, "tests_on_radicals": {"with s-like spin": {"all_electron_a_in_HSE06_MHz": 999, "VASP's_error_percent": {"HSE06": -1, "r²SCAN": 7, "PBEsol": 0}}, "with pure p spin": {"all_electron_a_in_HSE06_MHz": 153, "VASP's_error_percent": {"HSE06": 32, "r²SCAN": 205, "PBEsol": 59}}, "VASP's_error_in_b_in_HSE06_percent": 1}}, "¹⁷O": {"I": "5/2", "γ/2π_MHz/T": -5.774, "Q_barn": -0.0256, "natural_abundance_percent": 0.038, "tests_on_radicals": {"with s-like spin": {"all_electron_a_in_HSE06_MHz": -275, "VASP's_error_percent": {"HSE06": 3, "r²SCAN": 15, "PBEsol": 6}}, "with pure p spin": {"all_electron_a_in_HSE06_MHz": -58.8, "VASP's_error_percent": {"HSE06": 5, "r²SCAN": 69, "PBEsol": 19}}, "VASP's_error_in_b_in_HSE06_percent": 2}}, "⁶⁷Zn": {"I": "5/2", "γ/2π_MHz/T": 2.669, "Q_barn": 0.122, "natural_abundance_percent": 4.1, "tests_on_radicals": {"with s-like spin": {"all_electron_a_in_HSE06_MHz": 577, "VASP's_error_percent": {"HSE06": -2, "r²SCAN": -1, "PBEsol": 0}}, "VASP's_error_in_b_in_HSE06_percent": 3}}}, "about_the_shells": "No symmetry was imposed on the runs. The approximate point group has those of the crystal's operations that keep the nearby atoms within 0.07 Å (0.2 Å in a flexible network, if its bonds match), and the main spins and their couplings within 15%, in HSE06 or on a mesh if one was run. Spins and tensors are averaged over it, since the supercell and its k-point often have less symmetry than the defect. Where they split like nuclei by more than that, the group found is too low. A shell is the nuclei of one element that lie about as far from the defect's middle and whose principal values match within about 5% of the largest, by symmetry or by chance. Its values are their mean, and its place, neighbours and axis are those of one of them. Only the defect's own atoms, those with the most spin and the most strongly coupled are given, and none that lies nearly as close to the defect's image in the next cell. The values are for one frozen structure, whose spin can be gathered on fewer atoms than ESR finds. A real centre that hops or tunnels between like distortions shows their average, and one on another of the host's sites may differ.", "approximate_point_group": "Cs", "shells": [{"nucleus": "¹⁹F", "count": 1, "role": "the defect's own", "place_Å": "-0.89 0.52 -0.36", "from_the_nearest_atom_with_the_most_spin_Å": 3.61, "neighbours": "3 Zn at 2.05 to 2.06 Å", "spin_on_each_atom": {"HSE06": 0.001, "DD-PBE0": 0.001, "r²SCAN": 0.001, "PBEsol": 0.002, "PBEsol on the mesh": 0.001}, "spin_in_its_sphere_in_HSE06": {"p": 0.001}, "isotropic_a_MHz": {"HSE06": -0.79, "DD-PBE0": -0.97, "r²SCAN": -1.51, "PBEsol": -1.23, "PBEsol on the mesh": -2.39}, "core's_part_of_a_in_HSE06_MHz": -0.68, "axial_b_MHz": {"HSE06": 1.53, "DD-PBE0": 1.51, "r²SCAN": 1.3, "PBEsol": 1.23, "PBEsol on the mesh": 0.96}, "principal_values_in_HSE06_MHz": [-3.09, 2.27, -1.56], "axis_of_b_in_HSE06": "0.86 -0.50 -0.07"}, {"nucleus": "¹⁷O", "count": 2, "role": "the one with the most spin in HSE06", "place_Å": "0.90 -2.63 -0.36", "neighbours": "3 Zn at 2.00 to 2.02 Å", "spin_on_each_atom": {"HSE06": 0.855, "DD-PBE0": 0.839, "r²SCAN": 0.564, "PBEsol": 0.414, "PBEsol on the mesh": 0.445}, "spin_in_its_sphere_in_HSE06": {"s": 0.013, "p": 0.678}, "isotropic_a_MHz": {"HSE06": -26.8, "DD-PBE0": -25.5, "r²SCAN": -34.3, "PBEsol": -8.38, "PBEsol on the mesh": -9.05}, "core's_part_of_a_in_HSE06_MHz": 53.9, "axial_b_MHz": {"HSE06": -62.4, "DD-PBE0": -61.5, "r²SCAN": -41.1, "PBEsol": -27.5, "PBEsol on the mesh": -30.1}, "principal_values_in_HSE06_MHz": [-152, 35.8, 35.6], "axis_of_b_in_HSE06": "-0.01 0.93 0.36", "quadrupole_coupling_eQVzz/h_MHz": {"HSE06": -13.3, "DD-PBE0": -12.9, "r²SCAN": -6.72, "PBEsol": -2.73, "PBEsol on the mesh": -3.44}, "η_in_HSE06": 0.0}, {"nucleus": "¹⁷O", "count": 1, "place_Å": "0.91 -0.53 2.37", "from_the_nearest_atom_with_the_most_spin_Å": 3.43, "neighbours": "3 Zn at 1.90 Å", "spin_on_each_atom": {"HSE06": 0.06, "DD-PBE0": 0.068, "r²SCAN": 0.14, "PBEsol": 0.116, "PBEsol on the mesh": 0.138}, "spin_in_its_sphere_in_HSE06": {"s": 0.002, "p": 0.055}, "isotropic_a_MHz": {"HSE06": -5.59, "DD-PBE0": -5.85, "r²SCAN": -10.7, "PBEsol": -4.03, "PBEsol on the mesh": -5.05}, "core's_part_of_a_in_HSE06_MHz": 4.45, "axial_b_MHz": {"HSE06": -4.47, "DD-PBE0": -5.07, "r²SCAN": -9.38, "PBEsol": -6.77, "PBEsol on the mesh": -8.26}, "principal_values_in_HSE06_MHz": [-14.5, -1.91, -0.33], "axis_of_b_in_HSE06": "-0.20 0.11 0.97", "quadrupole_coupling_eQVzz/h_MHz": {"HSE06": 2.39, "DD-PBE0": 2.28, "r²SCAN": 1.83, "PBEsol": 2.47, "PBEsol on the mesh": 1.84}, "η_in_HSE06": 0.03}, {"nucleus": "⁶⁷Zn", "count": 2, "place_Å": "2.60 -3.36 0.41", "from_the_nearest_atom_with_the_most_spin_Å": 2.01, "neighbours": "4 O at 1.94 to 2.01 Å", "spin_on_each_atom": {"HSE06": 0.005, "DD-PBE0": 0.006, "r²SCAN": 0.013, "PBEsol": 0.017, "PBEsol on the mesh": 0.017}, "spin_in_its_sphere_in_HSE06": {"s": -0.005, "p": -0.006, "d": 0.017}, "isotropic_a_MHz": {"HSE06": -9.55, "DD-PBE0": -9.56, "r²SCAN": -10.2, "PBEsol": -7.83, "PBEsol on the mesh": -7.72}, "axial_b_MHz": {"HSE06": -0.93, "DD-PBE0": -0.96, "r²SCAN": -1.1, "PBEsol": -0.98, "PBEsol on the mesh": -0.99}, "principal_values_in_HSE06_MHz": [-11.4, -8.94, -8.3], "axis_of_b_in_HSE06": "-0.52 -0.28 0.81", "quadrupole_coupling_eQVzz/h_MHz": {"HSE06": 14.0, "DD-PBE0": 13.9, "r²SCAN": 10.7, "PBEsol": 9.08, "PBEsol on the mesh": 9.44}, "η_in_HSE06": 0.31}, {"nucleus": "⁶⁷Zn", "count": 2, "place_Å": "2.50 2.37 0.41", "from_the_nearest_atom_with_the_most_spin_Å": 2.0, "neighbours": "4 O at 1.94 to 2.00 Å", "spin_on_each_atom": {"HSE06": 0.005, "DD-PBE0": 0.006, "r²SCAN": 0.011, "PBEsol": 0.016, "PBEsol on the mesh": 0.016}, "spin_in_its_sphere_in_HSE06": {"s": -0.005, "p": -0.006, "d": 0.016}, "isotropic_a_MHz": {"HSE06": -9.36, "DD-PBE0": -9.4, "r²SCAN": -9.79, "PBEsol": -7.52, "PBEsol on the mesh": -7.54}, "axial_b_MHz": {"HSE06": -0.89, "DD-PBE0": -0.93, "r²SCAN": -1.01, "PBEsol": -0.93, "PBEsol on the mesh": -0.98}, "principal_values_in_HSE06_MHz": [-11.1, -8.83, -8.11], "axis_of_b_in_HSE06": "0.51 -0.28 0.81", "quadrupole_coupling_eQVzz/h_MHz": {"HSE06": 13.6, "DD-PBE0": 13.5, "r²SCAN": 10.6, "PBEsol": 9.29, "PBEsol on the mesh": 9.22}, "η_in_HSE06": 0.32}, {"nucleus": "⁶⁷Zn", "count": 2, "place_Å": "2.50 0.41 -2.35", "from_the_nearest_atom_with_the_most_spin_Å": 2.01, "neighbours": "4 O at 1.94 to 2.01 Å", "spin_on_each_atom": {"HSE06": 0.008, "DD-PBE0": 0.009, "r²SCAN": 0.016, "PBEsol": 0.019, "PBEsol on the mesh": 0.02}, "spin_in_its_sphere_in_HSE06": {"s": -0.005, "p": -0.005, "d": 0.018}, "isotropic_a_MHz": {"HSE06": -9.43, "DD-PBE0": -9.49, "r²SCAN": -10.1, "PBEsol": -7.27, "PBEsol on the mesh": -7.48}, "axial_b_MHz": {"HSE06": 1.15, "DD-PBE0": 1.2, "r²SCAN": 1.32, "PBEsol": 1.07, "PBEsol on the mesh": 1.21}, "principal_values_in_HSE06_MHz": [-10.7, -10.5, -7.13], "axis_of_b_in_HSE06": "0.57 0.33 0.75", "quadrupole_coupling_eQVzz/h_MHz": {"HSE06": 14.2, "DD-PBE0": 14.0, "r²SCAN": 9.36, "PBEsol": 6.86, "PBEsol on the mesh": 7.59}, "η_in_HSE06": 0.23}, {"nucleus": "¹⁷O", "count": 2, "place_Å": "2.51 -5.19 -0.27", "from_the_nearest_atom_with_the_most_spin_Å": 3.02, "neighbours": "4 Zn at 1.95 to 1.98 Å", "spin_on_each_atom": {"HSE06": 0.032, "DD-PBE0": 0.033, "r²SCAN": 0.045, "PBEsol": 0.045, "PBEsol on the mesh": 0.044}, "spin_in_its_sphere_in_HSE06": {"s": 0.001, "p": 0.029}, "isotropic_a_MHz": {"HSE06": -1.88, "DD-PBE0": -1.73, "r²SCAN": -2.43, "PBEsol": -0.62, "PBEsol on the mesh": -0.92}, "core's_part_of_a_in_HSE06_MHz": 2.46, "axial_b_MHz": {"HSE06": -2.95, "DD-PBE0": -3.08, "r²SCAN": -3.82, "PBEsol": -3.38, "PBEsol on the mesh": -3.33}, "principal_values_in_HSE06_MHz": [-7.79, 1.1, 1.04], "axis_of_b_in_HSE06": "-0.37 0.93 0.08", "quadrupole_coupling_eQVzz/h_MHz": {"HSE06": -0.61, "DD-PBE0": -0.63, "r²SCAN": -0.67, "PBEsol": -0.53, "PBEsol on the mesh": -0.53}, "η_in_HSE06": 0.37}, {"nucleus": "¹⁷O", "count": 2, "place_Å": "-0.72 -5.18 -0.27", "from_the_nearest_atom_with_the_most_spin_Å": 3.03, "neighbours": "4 Zn at 1.95 to 1.98 Å", "spin_on_each_atom": {"HSE06": 0.03, "DD-PBE0": 0.031, "r²SCAN": 0.039, "PBEsol": 0.039, "PBEsol on the mesh": 0.04}, "spin_in_its_sphere_in_HSE06": {"s": 0.001, "p": 0.028}, "isotropic_a_MHz": {"HSE06": -1.77, "DD-PBE0": -1.67, "r²SCAN": -1.9, "PBEsol": -0.29, "PBEsol on the mesh": -0.76}, "core's_part_of_a_in_HSE06_MHz": 2.3, "axial_b_MHz": {"HSE06": -2.79, "DD-PBE0": -2.93, "r²SCAN": -3.34, "PBEsol": -2.83, "PBEsol on the mesh": -3.0}, "principal_values_in_HSE06_MHz": [-7.35, 1.05, 0.98], "axis_of_b_in_HSE06": "0.37 0.93 0.08", "quadrupole_coupling_eQVzz/h_MHz": {"HSE06": -0.59, "DD-PBE0": -0.62, "r²SCAN": -0.67, "PBEsol": -0.54, "PBEsol on the mesh": -0.54}, "η_in_HSE06": 0.34}], "agreement_between_methods": {"about": "Each is against HSE06. The overlap is 1 − Σ|s − s′|/Σ(|s| + |s′|) over all atoms, and is 1 where their spins are the same. The counts and the mean are over the shells above that have a principal value of 5 MHz or more in HSE06, and the mean is of the changes' sizes, in the principal value whose axis lies nearest to that of HSE06's largest. DD-PBE0 has nearly HSE06's share of exact exchange in this host, so their agreement is little test.", "DD-PBE0": {"overlap_of_the_atoms'_spins": 0.98, "shells_with_the_same_sign_of_a": "7 of 7", "same_strongest_shell": true, "mean_change_in_the_largest_principal_value_percent": 3}, "r²SCAN": {"overlap_of_the_atoms'_spins": 0.71, "shells_with_the_same_sign_of_a": "7 of 7", "same_strongest_shell": true, "mean_change_in_the_largest_principal_value_percent": 27}, "PBEsol": {"overlap_of_the_atoms'_spins": 0.56, "shells_with_the_same_sign_of_a": "7 of 7", "same_strongest_shell": true, "mean_change_in_the_largest_principal_value_percent": 23}}, "host_crystal": {"space_group": "P6_3mc", "primitive_cell_Å": ["3.2354 0.0000 0.0000", "-1.6177 2.8020 0.0000", "0.0000 0.0000 5.2115"], "supercell_matrix": [[2, 4, -1], [1, -3, -1], [-4, -3, -1]], "nearest_image_Å": 12.4}, "run_times": ["a rough start in PBEsol or PBEsol+U, an HSE06 relaxation, and the couplings in HSE06 and then in the three other methods, and in PBEsol on a mesh, in VASP (139 atoms): 4,103 s on 32 vCPUs (Intel Xeon)."]}